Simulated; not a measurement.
{"formula": "CeEuF6", "space_group": "Fm-3m", "property": "magnetic ordering temperature, exchange couplings and magnons", "method": {"name": "r²SCAN+U (U = 5.4 eV on Eu) linear response, with a classical Monte Carlo", "program": "The DFT code and UppASD 6.0.2", "known_error": "Our tests had too few crystals with such spins to give its error."}, "notes": ["These values belong to the calculated collinear order, which may well not be the real one, and another order would have others.", "The spins are turned slightly, with all the electrons free to relax, and the energy is mapped on E = −Σ J e·e over pairs of unit vectors, so a positive J favours parallel spins.", "The response is on a k-mesh of 512 points, with 92 empty bands and a smearing of 0.1 eV.", "The Curie–Weiss temperature is much rougher than an ordering temperature, and can have the wrong sign where couplings compete.", "The remaining notes are on the crystal's structure and ground state.", "r²SCAN leaves the 4f electron of trivalent Ce at the Fermi level, which can make an insulator a metal. A partly filled 4f shell has several states in r²SCAN, and a calculation can end in one that is up to 0.1 eV per atom above the lowest. r²SCAN can make the volume of a compound of divalent Eu 5% too small. It also binds trivalent Eu too weakly, by about 0.6 eV for each Eu atom beyond its usual error, in our test against measurement.", "r²SCAN can give a metal moments that are too large, or that the real one lacks, and can choose the wrong order."], "caution": "Some of these results are doubtful; see the notes after them.", "values": {"curie_temperature_K": null}, "structure": {"cell": {"a": 9.093}, "sites": [["Ce", "4a", 0, 0, 0], ["Eu", "4b", 0.5, 0.5, 0.5], ["F", "24e", 0.247, 0, 0]], "relaxed_in": "r²SCAN", "starting_structure": "a calculated one from the Alexandria database"}, "ground_state": {"method": "r²SCAN", "program": "dft", "energy_above_hull_meV_per_atom": 90, "magnetic_order": "ferromagnetic", "kind_of_order_is_decided_in_this_method": false}, "notes_on_the_results": {"notes": ["None of the figures below is given as a value, since its Eu has the moment of the trivalent ion, whose real orbital moment cancels its spin, so that the real crystal may lack the model's spins on Eu.", "Because of the f moments of Ce, none of the figures below is given as a value.", "An oxide or a halide without a gap is often a false metal, whose couplings can be far from the real crystal's.", "In this calculation it has a gap of only 0.07 eV. That is judged on a k-mesh, between whose points so narrow a gap may close. Its spins are Eu 6.99 μB, with what they induce around them. The moment on Ce (0.40 μB) counts as induced, and not as a spin. Spin–orbit coupling is left out, and the functional describes the f moments of Ce badly, so what follows may be far from the truth.", "The chief couplings in meV, each with the first atom's number of such neighbours: Eu–Eu +0.49 (12 at 6.43 Å), +0.28 (6 at 9.09 Å).", "All of one atom's couplings add up to: Eu +7.22 meV. The model fades them out between 7 and 14 Å, and each sum is of the faded ones, though the chief couplings are given whole.", "In the model this order is stable against every small turn, so no spiral, canting or other order lies lower.", "In a classical Monte Carlo (UppASD) it orders at 23 K, against 28 K in mean field. The Curie–Weiss temperature is +28 K for these classical spins, and would be (S + 1)/S times that for quantum spins S with the same magnons.", "Magnons, by UppASD's linear spin-wave theory without anisotropy: their band is 2.5 meV wide, and the stiffness D of ħω = Dq² is 17 meV Å². That is an exchange stiffness A of 0.25 pJ/m.", "In our tests this response put near neighbours' couplings up to about 4 meV too far in favour of the order that it started from. With couplings as weak as these, that can decide whether the order is stable, and raise its temperature and its magnons' energies and speeds.", "The remaining notes are on the crystal's structure and ground state.", "Its Eu has a moment of about 6 μB, which marks it as trivalent, or nearly so. The real trivalent ion has no moment in its ground state, since its orbital moment, which is left out here, cancels its spin. r²SCAN also puts its one empty majority-spin 4f level at or just above the Fermi level, which closes any real gap or makes it far too narrow.", "The magnetic order is undecided, since the lowest states are too close to rank with confidence.", "A distortion to a lower symmetry strains the crystal by up to 1.0% and shifts atoms by up to 0.01 Å, which is averaged out in the structure that is given.", "r²SCAN puts europium's filled 4f states too high, which often closes a gap, and then makes its magnetic order unreliable. In that functional the crystal's electrons nearly fill whole bands, so the real one may well be a semiconductor."]}, "run_times": {"this_property": ["r²SCAN+U single point (8 atoms, 108 k-points, spin-polarised, light settings): 66 s on 4 vCPUs (Intel Xeon).", "r²SCAN+U single point with exchange couplings (8 atoms, 8×8×8 k-mesh, spin-polarised): 10 min on 16 vCPUs (Intel Xeon).", "UppASD, classical Heisenberg Monte Carlo temperature scan with the model's ground state and spin waves (1 spin and 27 couplings per cell, supercells of some thousands of spins): 19 s on 16 vCPUs (AMD EPYC).", "Together these used 2.8 vCPU-hours."]}}